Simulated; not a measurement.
{"material": "amorphous SiO₂/largely crystalline HfO₂ with an oxide layer of 75% Ti and 25% Ge", "family": "dipole layers between amorphous silica and largely crystalline hafnia", "design": {"dopant": "Ti", "codopant": "Ge", "share": 25}, "added_cations_1e14_per_cm2": {"Ge": 1.81, "Ti": 5.44}, "method": "Learned potentials made this structure. NEP89 quenched the two films, and PET-MAD relaxed them, and then, with every mass set to 25 u, melted the middle of the stack at 5000 K, held it at 3200 K for 4.5 ps, cooled it to 1400 K in 9 ps and then to 100 K, and relaxed it. r²SCAN at 500 eV (PAW, Γ point, dipole correction) then relaxed it for up to 12 steps, towards 0.12 eV/Å. Atoms tagged 0 stayed where the potentials put them, and those tagged 2 moved as one body. The undoped stacks' and crystalline oxides' values were calculated beforehand in the DFT code, with the same PAW files. A threshold shift is the vacuum step of a blank, which is the same stack with a layer of HfO₂, less this stack's.", "check_against_measurements": "This method missed its check: for six elements, differences between mean shifts were 0.32 V off, where 0.25 was allowed and predicting no change gives 0.44. That supports a large change's direction, and not its size. The other quantities are unchecked. No measured shift was compared for Ge. Measured with Ti alone, in other stacks: about +0.25 V for 1 nm of its oxide (Maeng et al., Applied Physics Letters 96, 082905, 2010).", "limits": "There is no silicon channel, gate metal or fixed charge, and the layer was put at the interface by hand. The potentials have no explicit long-range electrostatics. PET-MAD's energies favour large dipoles more than r²SCAN's do, so it probably exaggerates differences between layers. The slab's free faces can set its gap. The melt's height is fixed by an assumed volume for each oxide, which the added thickness mostly repeats.", "note": "This is one small glass. Its step scatters from glass to glass by 0.6 to 1.2 V, depending on the layer, so only the mean of many is a prediction. A state's shares are as the DFT code divides it among the atoms, and another division would give other shares.", "zero_of_the_shifts": "The blank only adds HfO₂ to HfO₂, which should shift nothing, yet its vacuum step lies 0.26 ± 0.05 V from that of the stack with no layer, for an unknown cause. So the zero of these shifts is unsure by about that much, and those from the blank were mostly more negative than the measured ones. This layer's mean shift is negative from the blank and positive from the stack with no layer, so the calculation doesn't show which way it moves a threshold.", "threshold_shift_of_all_cells_V": {"mean": -0.078, "standard_error": 0.054, "cells": 124, "mean_from_the_stack_with_no_layer": 0.187}, "r2SCAN": {"vacuum_step_hafnia_less_silica_eV": -1.738, "slab_gap_eV": 3.253, "highest_filled_state_shares": {"O": 0.94, "Si": 0.0, "Hf": 0.06, "Ti": 0.0, "Ge": 0.0}, "lowest_empty_state_shares": {"O": 0.22, "Si": 0.0, "Hf": 0.05, "Ti": 0.7, "Ge": 0.02}, "threshold_shift_V": 0.399, "largest_force_left_eV_per_angstrom": 0.096, "dopants": {"Ge": {"effective_coordination_number": 4.78, "oxygen_bond_angstrom": 1.84, "share_of_its_oxygens_on_Si": 0.18, "share_of_its_oxygens_on_Hf": 0.73}, "Ti": {"effective_coordination_number": 4.25, "oxygen_bond_angstrom": 1.871, "share_of_its_oxygens_on_Si": 0.27, "share_of_its_oxygens_on_Hf": 0.59}}, "Si_O_Si_bridges": 42, "oxygens_on_one_Si": 12, "O_O_bonds": 0}, "structure_from_the_learned_potentials": {"cell_angstrom": [10.5, 10.5, 29.0], "elements": "O Si O O O O Si O O O Si O O O Si O O Si O Si O Si O O O Si O Si Si O Si Si O O O O Si O O O O O Si O O O O O Si Si Si Si O O O O O O O O Si O O Si Si Si O O Si O Si O Hf O O O Hf Hf Hf O O O Hf Hf O O O Hf Hf O O Hf O O O O Hf O O Hf Hf Hf O O O O O O Hf O Hf O O O O O Hf O Hf Hf O Hf O Hf O O O O O O Hf O Hf O O O O O Hf Hf O O O O O O Ti O Ge O O O O O O O Ti Ti Ge Ti O O O O Ti O Ti O", "tags": "101011110110010110111010100010111101110000100001001010100100000101101100222222211122122112121111122112221122211121212121212121212211221212111211111111111111111111111111", "positions_angstrom": [[5.29, 2.071, 13.173], [9.276, 6.598, 8.747], [1.247, 2.036, 10.836], [2.996, 5.014, 5.03], [4.422, 4.237, 12.132], [8.397, 8.206, 11.606], [9.371, 4.159, 12.629], [6.792, 8.931, 15.533], [1.563, 6.036, 6.761], [8.552, 6.161, 10.11], [8.13, 9.696, 12.176], [9.256, 2.443, 7.315], [2.486, 1.594, 8.755], [6.722, 9.726, 12.978], [8.118, 1.306, 7.204], [8.066, 0.364, 11.042], [1.955, 5.134, 13.056], [5.619, 5.34, 8.301], [9.392, 9.9, 13.175], [2.653, 1.378, 10.36], [10.116, 3.965, 11.191], [3.418, 9.474, 7.284], [8.88, 3.061, 16.238], [8.483, 7.932, 8.229], [5.623, 0.176, 10.289], [4.455, 5.193, 5.733], [5.246, 6.572, 5.371], [1.819, 4.564, 6.098], [5.06, 2.788, 11.75], [4.248, 5.209, 7.391], [4.335, 9.734, 10.294], [0.882, 3.531, 10.254], [10.219, 4.06, 14.038], [8.68, 5.623, 12.611], [0.328, 7.123, 8.694], [4.918, 8.267, 10.553], [5.874, 9.248, 14.265], [2.159, 4.504, 10.549], [0.644, 3.569, 8.602], [4.739, 2.2, 7.447], [10.146, 8.079, 6.32], [4.772, 8.794, 6.708], [8.009, 6.645, 11.556], [6.522, 4.073, 7.782], [7.016, 1.912, 6.17], [3.622, 9.763, 8.887], [6.17, 6.789, 7.829], [6.436, 2.57, 10.852], [5.922, 2.996, 6.691], [5.887, 7.631, 6.456], [6.901, 1.14, 10.185], [8.675, 8.676, 6.803], [3.063, 10.442, 11.081], [8.685, 10.321, 6.852], [3.909, 2.271, 10.767], [0.257, 4.085, 5.995], [2.465, 3.141, 6.619], [8.396, 2.894, 13.013], [2.119, 8.528, 7.137], [7.323, 1.287, 8.618], [10.026, 3.853, 7.448], [3.101, 0.407, 6.551], [5.366, 3.873, 5.431], [5.049, 6.725, 10.986], [0.922, 7.451, 7.2], [2.996, 5.002, 11.858], [3.601, 6.517, 11.695], [9.201, 5.213, 7.848], [1.451, 1.784, 15.323], [5.216, 5.568, 9.832], [3.167, 1.871, 7.299], [7.318, 8.254, 5.966], [9.709, 2.457, 22.44], [8.354, 9.461, 23.901], [3.104, 5.957, 23.911], [8.354, 5.956, 23.902], [9.722, 5.956, 22.433], [7.053, 4.204, 23.54], [9.722, 9.458, 22.432], [9.524, 5.978, 20.297], [4.903, 10.482, 14.791], [6.788, 0.509, 18.23], [1.807, 7.706, 23.54], [7.059, 7.707, 23.532], [1.055, 4.149, 18.877], [8.296, 0.721, 21.95], [5.904, 2.459, 23.968], [10.314, 2.624, 18.062], [8.436, 7.816, 19.725], [3.046, 4.199, 21.959], [0.022, 1.192, 14.733], [1.799, 0.709, 23.548], [1.294, 1.618, 19.039], [4.279, 9.502, 20.364], [6.987, 6.265, 19.733], [4.391, 5.696, 20.34], [5.689, 9.404, 18.861], [0.652, 2.457, 23.97], [5.575, 4.204, 22.156], [8.013, 10.078, 16.694], [2.853, 4.225, 19.837], [4.47, 5.957, 22.438], [0.326, 4.204, 22.157], [5.914, 5.962, 23.96], [9.708, 9.138, 16.056], [3.806, 2.467, 20.233], [3.058, 7.709, 21.956], [5.574, 0.711, 22.156], [4.458, 2.458, 22.447], [6.529, 4.061, 18.68], [2.784, 0.612, 19.748], [9.122, 4.449, 18.187], [5.915, 9.455, 23.962], [1.89, 9.078, 13.81], [5.585, 7.708, 22.144], [7.52, 1.065, 15.201], [7.052, 0.71, 23.539], [2.134, 0.43, 15.882], [4.469, 9.459, 22.44], [7.433, 4.57, 16.717], [3.095, 2.46, 23.928], [2.849, 7.828, 19.855], [8.296, 4.198, 21.951], [8.149, 4.447, 19.89], [0.662, 5.96, 23.964], [8.315, 6.126, 15.894], [3.103, 9.46, 23.912], [5.789, 5.96, 17.097], [0.326, 0.711, 22.157], [3.045, 0.721, 21.961], [1.452, 4.589, 14.88], [10.476, 7.427, 14.461], [1.801, 4.204, 23.547], [8.346, 2.459, 23.919], [1.046, 2.902, 16.456], [0.336, 7.708, 22.147], [3.954, 10.436, 18.037], [8.309, 7.709, 21.946], [8.283, 0.526, 19.763], [3.743, 6.664, 16.967], [9.499, 9.5, 20.265], [0.662, 9.454, 23.963], [1.73, 6.103, 20.179], [0.537, 5.682, 16.535], [9.284, 0.812, 17.957], [1.758, 9.397, 19.849], [8.944, 2.225, 14.655], [6.417, 3.614, 15.334], [5.494, 5.608, 18.877], [3.584, 8.596, 16.019], [7.508, 8.567, 18.037], [9.038, 2.499, 20.083], [4.838, 8.108, 13.728], [2.938, 6.199, 15.171], [2.074, 7.12, 18.01], [4.606, 7.628, 18.611], [5.74, 1.992, 14.927], [9.786, 7.044, 16.192], [3.819, 0.165, 16.268], [0.088, 9.214, 14.359], [6.978, 9.446, 20.338], [9.786, 7.287, 18.167], [6.417, 6.544, 11.819], [4.494, 1.85, 16.239], [0.574, 5.973, 18.648], [2.267, 2.788, 14.372], [3.141, 7.917, 14.333], [3.776, 4.923, 18.148]]}, "structure_after_r2SCAN": {"cell_angstrom": [10.5, 10.5, 29.0], "elements": "O Si O O O O Si O O O Si O O O Si O O Si O Si O Si O O O Si O Si Si O Si Si O O O O Si O O O O O Si O O O O O Si Si Si Si O O O O O O O O Si O O Si Si Si O O Si O Si O Hf O O O Hf Hf Hf O O O Hf Hf O O O Hf Hf O O Hf O O O O Hf O O Hf Hf Hf O O O O O O Hf O Hf O O O O O Hf O Hf Hf O Hf O Hf O O O O O O Hf O Hf O O O O O Hf Hf O O O O O O Ti O Ge O O O O O O O Ti Ti Ge Ti O O O O Ti O Ti O", "tags": "101011110110010110111010100010111101110000100001001010100100000101101100222222211122122112121111122112221122211121212121212121212211221212111211111111111111111111111111", "positions_angstrom": [[5.442, 2.156, 13.157], [9.276, 6.598, 8.747], [1.323, 2.114, 10.862], [2.996, 5.014, 5.03], [4.48, 4.277, 12.115], [8.51, 8.253, 11.604], [9.505, 4.265, 12.63], [7.03, 9.048, 15.536], [1.563, 6.036, 6.761], [8.577, 6.176, 10.118], [8.303, 9.768, 12.13], [9.256, 2.443, 7.315], [2.486, 1.594, 8.755], [6.936, 9.853, 12.989], [8.118, 1.306, 7.204], [8.17, 0.399, 10.973], [2.042, 5.244, 13.001], [5.619, 5.34, 8.301], [9.602, 10.006, 13.075], [2.704, 1.418, 10.361], [10.236, 4.091, 11.19], [3.418, 9.474, 7.284], [9.103, 3.167, 16.247], [8.483, 7.932, 8.229], [5.662, 0.211, 10.308], [4.455, 5.193, 5.733], [5.246, 6.572, 5.371], [1.819, 4.564, 6.098], [5.135, 2.836, 11.726], [4.248, 5.209, 7.391], [4.376, 9.768, 10.276], [0.959, 3.592, 10.236], [10.372, 4.173, 14.03], [8.762, 5.704, 12.63], [0.328, 7.123, 8.694], [4.999, 8.313, 10.516], [6.102, 9.352, 14.267], [2.258, 4.562, 10.488], [0.644, 3.569, 8.602], [4.739, 2.2, 7.447], [10.146, 8.079, 6.32], [4.772, 8.794, 6.708], [8.085, 6.702, 11.56], [6.522, 4.073, 7.782], [7.016, 1.912, 6.17], [3.622, 9.763, 8.887], [6.17, 6.789, 7.829], [6.507, 2.606, 10.831], [5.922, 2.996, 6.691], [5.887, 7.631, 6.456], [6.949, 1.162, 10.185], [8.675, 8.676, 6.803], [3.112, 10.48, 11.08], [8.685, 10.321, 6.852], [3.976, 2.299, 10.758], [0.257, 4.085, 5.995], [2.465, 3.141, 6.619], [8.562, 2.978, 13.002], [2.119, 8.528, 7.137], [7.323, 1.287, 8.618], [10.026, 3.853, 7.448], [3.101, 0.407, 6.551], [5.366, 3.873, 5.431], [5.134, 6.779, 10.956], [0.922, 7.451, 7.2], [3.081, 5.071, 11.806], [3.696, 6.58, 11.675], [9.201, 5.213, 7.848], [1.664, 1.902, 15.282], [5.253, 5.584, 9.836], [3.167, 1.871, 7.299], [7.318, 8.254, 5.966], [9.974, 2.629, 22.402], [8.619, 9.632, 23.863], [3.368, 6.128, 23.873], [8.618, 6.128, 23.864], [9.986, 6.127, 22.396], [7.317, 4.376, 23.502], [9.986, 9.63, 22.394], [9.771, 6.138, 20.262], [5.142, 10.59, 14.788], [7.062, 0.658, 18.189], [2.072, 7.878, 23.503], [7.323, 7.879, 23.494], [1.295, 4.334, 18.832], [8.56, 0.892, 21.912], [6.169, 2.63, 23.931], [10.562, 2.783, 18.042], [8.702, 7.968, 19.691], [3.31, 4.371, 21.922], [0.228, 1.314, 14.711], [2.064, 0.88, 23.51], [1.601, 1.836, 19.023], [4.558, 9.67, 20.321], [7.247, 6.439, 19.682], [4.646, 5.862, 20.306], [5.966, 9.558, 18.829], [0.916, 2.629, 23.932], [5.839, 4.376, 22.118], [8.278, 10.22, 16.654], [3.102, 4.372, 19.801], [4.734, 6.129, 22.4], [0.59, 4.376, 22.119], [6.178, 6.134, 23.922], [9.955, 9.259, 15.99], [4.099, 2.636, 20.21], [3.323, 7.881, 21.918], [5.838, 0.883, 22.118], [4.722, 2.63, 22.409], [6.758, 4.219, 18.686], [3.068, 0.79, 19.709], [9.342, 4.591, 18.149], [6.18, 9.627, 23.924], [2.089, 9.18, 13.822], [5.849, 7.88, 22.106], [7.755, 1.176, 15.191], [7.317, 0.881, 23.501], [2.371, 0.569, 15.852], [4.734, 9.63, 22.402], [7.659, 4.682, 16.7], [3.36, 2.632, 23.891], [3.124, 8.002, 19.814], [8.561, 4.37, 21.914], [8.402, 4.612, 19.86], [0.927, 6.132, 23.926], [8.542, 6.228, 15.871], [3.368, 9.632, 23.874], [6.036, 6.085, 17.05], [0.59, 0.883, 22.119], [3.309, 0.892, 21.923], [1.637, 4.706, 14.831], [10.618, 7.507, 14.383], [2.065, 4.376, 23.509], [8.61, 2.63, 23.882], [1.278, 3.021, 16.424], [0.601, 7.879, 22.109], [4.22, 10.576, 17.99], [8.574, 7.881, 21.909], [8.563, 0.672, 19.726], [4.007, 6.782, 16.918], [9.772, 9.654, 20.226], [0.926, 9.626, 23.925], [1.99, 6.278, 20.152], [0.768, 5.831, 16.486], [9.572, 0.945, 17.932], [2.047, 9.575, 19.828], [9.157, 2.355, 14.645], [6.69, 3.719, 15.286], [5.747, 5.777, 18.846], [3.805, 8.701, 15.983], [7.795, 8.73, 18.013], [9.319, 2.658, 20.049], [5.068, 8.214, 13.719], [3.168, 6.299, 15.137], [2.356, 7.27, 17.976], [4.886, 7.773, 18.559], [5.973, 2.114, 14.889], [10.003, 7.158, 16.149], [4.055, 0.312, 16.228], [0.274, 9.283, 14.271], [7.247, 9.603, 20.312], [10.047, 7.431, 18.121], [6.493, 6.607, 11.799], [4.72, 2.001, 16.192], [0.854, 6.152, 18.615], [2.452, 2.912, 14.313], [3.362, 8.02, 14.314], [4.02, 5.058, 18.124]]}, "run_times": ["melt and quench of 2 cells with the learned potential PET-MAD, 64 runs (168 atoms): 2,078 to 5,121 s each on 4 vCPUs (AMD EPYC, Intel Xeon).", "r²SCAN relaxation, 128 runs (168 atoms): 101 to 669 s each on 16 vCPUs (AMD EPYC, Intel Xeon).", "HSE06 single point, 4 runs (168 atoms): 376 to 597 s each on 16 vCPUs (AMD EPYC)."]}